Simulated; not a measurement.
{"conductor": "NiAl (CsCl type)", "grain_boundary": "asymmetric 21.8° boundary (1 -5 3)/(1 -17 5) (Σ21)", "series": ["Asymmetric high-angle grain boundaries in NiAl (CsCl type)", "The asymmetric 21.8° boundary (1 -5 3)/(1 -17 5) (Σ21) in cubic conductors"], "method_of_the_energies": "Plane-wave PAW DFT in our DFT code, at 0 K, without vibrations or spin–orbit coupling. The periodic cell has 382 atoms, and two boundaries about 16 Å apart, which an inversion makes alike. r²SCAN relaxed its atoms (to 0.015 eV/Å, on a coarser mesh, and without the program's test for saddles) and its third vector. The energies are single points on a mesh of 16 k-points in the whole zone, in a single layer along the normal, with a Gaussian smearing of 0.15 eV extrapolated to none, and with the search for lower electronic states on. Those in PBEsol and RPBE are on r²SCAN's structures, scaled evenly to each method's own bulk volume. The plane waves fade out smoothly around 480 eV in r²SCAN, 450 eV in PBEsol and 450 eV in RPBE. The boundary's energy is the excess over the perfect crystal, on the same k-points in the plane, so that much of their error cancels.", "method_of_the_resistance": "Landauer transmission at zero bias between two semi-infinite perfect crystals, from plane-wave PAW DFT in our DFT code, in r²SCAN, PBEsol and LAK (the meta-GGA of Lebeda, Aschebrock and Kümmel), all on one structure. The junction's potential comes from a slab of 565 atoms, with about 15 Å or more of each crystal, k-points that span 38 Å or more, a Gaussian smearing of 0.1 eV and no search for lower electronic states. Each crystal's potential comes from a bulk run of its own. The plane waves fade out smoothly around 480 eV in r²SCAN, 360 eV in PBEsol and 570 eV in LAK. The conductance per area, G, is averaged over the electrons' energies at 300 K, with the atoms at rest, and is summed over 42 inequivalent k-points in r²SCAN, on a fixed mesh of 10×8. With G₁ and G₂ the perfect crystals' ballistic conductances, the specific resistance is 1/G − (1/G₁ + 1/G₂)/2, a formula that takes the arriving electrons' directions to be randomised. 1 fΩ m² is 10⁻¹⁵ Ω m². The junction is one boundary of the periodic cell, cut midway to the next on each side, and not relaxed again. The program's second, refined self-consistent run was left out.", "structure_found_by": "Learned potentials only proposed the structures. 4 independent searches, and one more from their best, made 10,987 trials on the learned NEP89 and PET-MAD-XS, many with annealing, that varied the grains' slide and the boundary's number of atoms, and exchanged unlike atoms, at the crystal's own composition. The learned PET-MAD ranked the best, and another learned potential annealed the lowest again. r²SCAN relaxed 17 candidates, and this is the lowest that ended soundly, as the relaxation's mesh ranked them. No larger repeat was tried, and the search kept the boundary to a layer about 10 Å thick.", "tests": "These tests began from our usual meshes, which have a single layer of k-points along the normal. We tested one randomly drawn high-angle boundary in each of nine conductors, in r²SCAN. Grains about 1.7 times as thick changed the energy by at most 3%. Outside MoSi2, they changed the resistance by 4% in Cu and by under 2% in the rest. In six, 18 Å of each crystal in place of 11, and a finer sum over k-points, each changed the resistance by under 1%. MoSi2's changed by 7% with a longer slab and by 2% with a finer sum. Searches twice as long, from other seeds, changed the energy by at most 1.9% for eight boundaries in elemental metals and eight in compounds, but two of their resistances by 5 and 9%. For one boundary each in CoAl, RhAl, IrAl, NiSi and NiSi2, 22 Å of each crystal in place of 15 changed the resistance by at most 0.4%, though a crystal's potential had strayed by up to 0.5 eV. On 15 ordered grain boundaries in 11 conductors, 25 Å of each crystal in the slab changed the resistance by at most 0.5%. As a second code, SIESTA with TBtrans repeated 21 of our smaller general boundaries and faults in PBEsol, on the same structures and by the same formula. Of those, 9 had guests, and all were drawn at random. Our DFT code's whole resistance differed from SIESTA's by a median 0.9%, and by at most 19%.", "lab_check": "We found no usable measurement of the resistance of a boundary or fault in such a compound. On elemental metals' clean boundaries this method missed its lab check, as in earlier studies, since real polycrystals resisted up to several times as much. These energies haven't been compared with measurements.", "geometry": {"chosen": "At random, from the boundaries with unlike planes on the two sides that fit a small periodic cell, are turned by over 15° and lie over 10° from a symmetric one, leaving out those near Σ3 to Σ11. It stands for a general boundary, but isn't a draw from a real film's.", "lower grain": {"plane": "(1 -5 3)", "along_x": "[-1 -2 -3]"}, "upper grain": {"plane": "(1 -17 5)", "along_x": "[-2 -1 -3]"}, "disorientation_deg": 21.8, "that_smallest_equivalent_rotation's_axis_from_the_boundary's_normal_deg": 47, "sigma": 21, "largest_strain_of_either_grain_in_the_plane_percent": 0.0, "r²SCAN_lattice_constants_A": [2.864, 2.864, 2.864]}, "doubts": ["Some of these results are doubtful; see the notes after them."], "energy_J_m2": {"r²SCAN": 1.35, "PBEsol": 1.27, "RPBE": 1.11}, "resistance": {"r²SCAN": {"specific_resistance_fOhm_m2": 0.65, "conductance_per_fOhm_m2": 0.611, "perfect_crystal's_ballistic_conductance_per_fOhm_m2": {"lower grain": 1.03, "upper grain": 0.996}, "percent_of_channels_reflected": {"lower grain": 40.8, "upper grain": 38.7}, "percent_that_must_reflect_for_want_of_a_channel_at_the_same_wavevector_of_this_cell": {"lower grain": 6.0, "upper grain": 3.0}, "change_in_the_resistance_on_every_other_k_point_percent": 0.1}, "PBEsol": {"specific_resistance_fOhm_m2": 0.619, "conductance_per_fOhm_m2": 0.6249, "perfect_crystal's_ballistic_conductance_per_fOhm_m2": {"lower grain": 1.04, "upper grain": 1.0}, "percent_of_channels_reflected": {"lower grain": 39.7, "upper grain": 37.6}, "percent_that_must_reflect_for_want_of_a_channel_at_the_same_wavevector_of_this_cell": {"lower grain": 6.0, "upper grain": 3.0}, "change_in_the_resistance_on_every_other_k_point_percent": 0.4}, "LAK": {"specific_resistance_fOhm_m2": 0.699, "conductance_per_fOhm_m2": 0.5929, "perfect_crystal's_ballistic_conductance_per_fOhm_m2": {"lower grain": 1.03, "upper grain": 0.996}, "percent_of_channels_reflected": {"lower grain": 42.4, "upper grain": 40.5}, "percent_that_must_reflect_for_want_of_a_channel_at_the_same_wavevector_of_this_cell": {"lower grain": 6.0, "upper grain": 3.0}, "change_in_the_resistance_on_every_other_k_point_percent": -0.4}}, "its_range_across_methods_as_percent_of_their_mean": 12.3, "resistivity_that_one_such_boundary_across_a_line_every_10_nm_would_add_uOhm_cm": {"r²SCAN": 6.5, "PBEsol": 6.19, "LAK": 6.99}, "resistance_over_that_of_a_wall_that_scatters_every_electron_at_random": {"r²SCAN": 0.66, "PBEsol": 0.63, "LAK": 0.71}, "copper_by_the_same_methods": {"of": "the same boundary", "specific_resistance_fOhm_m2": {"r²SCAN": 0.137, "PBEsol": 0.137, "LAK": 0.141}, "this_one's_over_that": {"r²SCAN": 4.7, "PBEsol": 4.5, "LAK": 5.0}}, "another_form_of_this_boundary": {"about": "In r²SCAN, the highest form on which one of the searches ended, as the relaxation's mesh ranked them.", "energy_J_m2": 1.36, "specific_resistance_fOhm_m2": 0.659}, "the_boundary": {"about": "In r²SCAN, against the perfect crystal with as many atoms. An atom is disturbed if its dozen or so nearest neighbours lie, as a root mean square, over 0.25 Å from their places on either side, where one of the wrong element counts as missing.", "repeat's_area_A2": 145.6, "excess_volume_A3_per_A2": 0.28, "disturbed_atoms_per_nm2": 44.7, "thickness_of_their_layer_A": 8.6, "change_in_pairs_within_2.67_A_per_nm2": {"Al–Al": 5.5, "Al–Ni": -31.6, "Ni–Ni": 13.1}, "shortest_distances_A": {"Al–Al": {"here": 2.5, "in_the_bulk": 2.86}, "Al–Ni": {"here": 2.29, "in_the_bulk": 2.48}, "Ni–Ni": {"here": 2.35, "in_the_bulk": 2.86}}, "roomiest_hole's_distance_to_its_atoms_A": {"here": 2.02, "in_the_bulk": 1.6}}, "structure": {"repeat_in_the_plane_A": [[10.7152, 0.0, 0.0], [5.3576, 13.584, 0.0]], "lower_crystal": {"fills_the_heights_below_A": -0.121, "vectors_A": [[-5.3576, -4.528, 0.0], [5.3576, -4.528, 0.0], [-0.7654, 2.7168, 0.4841]], "atoms_A": [["Ni", 5.358, 0.0, 0.0], ["Al", 3.061, 0.906, -0.242]]}, "atoms_between_A": [["Ni", 5.347, 9.082, -0.064], ["Ni", 5.358, 0.0, 0.0], ["Ni", 10.726, 4.502, 0.064], ["Al", 13.029, 12.727, 0.118], ["Al", 7.643, 8.155, 0.252], ["Al", 2.305, 3.572, 0.313], ["Ni", 15.313, 11.81, 0.407], ["Ni", 4.629, 2.668, 0.475], ["Ni", 9.951, 7.252, 0.557], ["Al", 6.934, 1.825, 0.613], ["Al", 12.247, 6.328, 0.743], ["Al", 6.865, 10.869, 0.765], ["Ni", 9.223, 0.926, 0.926], ["Ni", 3.855, 5.404, 0.936], ["Ni", 9.153, 9.988, 1.096], ["Al", 6.164, 4.516, 1.135], ["Al", 11.452, 9.112, 1.224], ["Al", 6.116, 13.56, 1.272], ["Ni", 13.77, 8.184, 1.388], ["Ni", 8.464, 3.612, 1.436], ["Ni", 8.369, 12.65, 1.631], ["Al", 5.367, 7.25, 1.632], ["Al", 10.683, 11.814, 1.743], ["Al", 10.733, 2.683, 1.764], ["Ni", 13.017, 10.953, 1.802], ["Ni", 7.674, 6.34, 1.943], ["Ni", 2.289, 1.712, 2.081], ["Al", 4.587, 9.997, 2.11], ["Al", 9.952, 5.429, 2.226], ["Al", 4.594, 0.847, 2.251], ["Ni", 6.94, 0.058, 2.253], ["Ni", 6.867, 9.076, 2.436], ["Ni", 12.272, 4.466, 2.462], ["Al", 14.557, 12.702, 2.605], ["Al", 3.847, 3.541, 2.646], ["Al", 9.151, 8.176, 2.724], ["Ni", 6.179, 2.688, 2.789], ["Ni", 11.486, 7.291, 2.877], ["Ni", 6.09, 11.773, 2.973], ["Al", 3.063, 6.339, 3.062], ["Al", 8.456, 1.8, 3.128], ["Ni", 5.362, 5.397, 3.284], ["Al", 8.377, 10.856, 3.318], ["Ni", 10.659, 10.046, 3.441], ["Ni", 10.714, 0.831, 3.491], ["Al", 13.013, 9.147, 3.493], ["Al", 7.67, 4.527, 3.601], ["Ni", 4.577, 8.187, 3.77], ["Al", 7.636, 13.498, 3.876], ["Al", 12.292, 11.864, 3.946], ["Ni", 9.944, 3.576, 3.951], ["Al", 6.868, 7.255, 4.088], ["Ni", 9.884, 12.588, 4.14], ["Al", 1.522, 2.625, 4.197], ["Ni", 14.59, 10.925, 4.294], ["Ni", 9.133, 6.398, 4.445], ["Ni", 3.817, 1.669, 4.469], ["Al", 6.174, 0.877, 4.5], ["Al", 11.449, 5.455, 4.526], ["Al", 6.121, 9.945, 4.625], ["Ni", 3.051, 4.49, 4.739], ["Ni", 8.529, -0.001, 4.822], ["Al", 5.361, 3.573, 4.963], ["Al", 10.641, 8.24, 5.016], ["Ni", 8.353, 9.068, 5.03], ["Ni", 12.972, 7.365, 5.135], ["Al", 5.406, 12.622, 5.266], ["Ni", 7.668, 2.728, 5.282], ["Al", 4.557, 6.34, 5.4], ["Ni", 12.244, 10.108, 5.527], ["Ni", 7.719, 11.636, 5.668], ["Al", 9.958, 1.823, 5.704], ["Ni", 6.817, 5.442, 5.736], ["Al", 3.773, 9.125, 5.938], ["Ni", 11.628, 12.641, 6.058], ["Al", 9.116, 4.556, 6.092], ["Ni", 1.491, 0.804, 6.137], ["Ni", 11.467, 3.679, 6.25], ["Ni", 6.074, 8.056, 6.254], ["Al", 10.038, 10.811, 6.29], ["Al", 13.866, 11.777, 6.48], ["Al", 3.011, 2.713, 6.514], ["Al", 9.18, 13.528, 6.545], ["Ni", 10.678, 6.417, 6.585], ["Ni", 5.49, 1.803, 6.6], ["Al", 8.412, 7.224, 6.744], ["Al", 2.249, 5.574, 6.777], ["Ni", 5.443, 10.533, 6.853], ["Al", 7.682, 0.923, 6.94], ["Ni", 4.508, 4.523, 7.01], ["Al", 12.131, 8.391, 7.158], ["Al", 7.748, 9.74, 7.415], ["Ni", 3.727, 7.303, 7.422], ["Al", 6.845, 3.65, 7.425], ["Ni", 9.892, 0.161, 7.522], ["Al", 6.566, 12.353, 7.751], ["Al", 6.078, 6.125, 7.912], ["Ni", 12.245, 10.736, 7.954], ["Ni", 9.064, 2.893, 7.988], ["Al", 11.361, 2.115, 8.151], ["Ni", 10.963, 13.2, 8.243], ["Al", 10.655, 4.721, 8.27], ["Ni", 8.37, 5.406, 8.432], ["Ni", 10.096, 9.212, 8.441], ["Ni", 4.001, 1.877, 8.48], ["Ni", 8.801, 11.717, 8.485], ["Ni", 2.436, 4.078, 8.542], ["Al", 5.488, 8.459, 8.575], ["Ni", 12.008, 6.667, 8.745], ["Al", 14.656, 10.516, 8.758], ["Al", 13.274, 12.79, 8.963], ["Ni", 1.984, 0.46, 9.084], ["Al", 6.368, 1.645, 9.155], ["Ni", 7.811, 7.79, 9.18], ["Al", 4.837, 4.004, 9.333], ["Ni", 6.444, 10.39, 9.419], ["Al", 3.45, 6.355, 9.541], ["Al", 12.453, 8.907, 9.644], ["Ni", 4.995, 12.604, 9.751], ["Al", 10.887, 11.298, 9.773], ["Ni", 8.801, 1.281, 9.83], ["Ni", 7.196, 3.755, 9.988], ["Al", 4.138, 0.075, 10.035], ["Al", 10.161, 7.321, 10.136], ["Al", 2.573, 2.509, 10.278], ["Ni", 5.735, 6.265, 10.294], ["Al", 8.675, 9.826, 10.347], ["Al", 11.916, 4.946, 10.461], ["Ni", 4.037, 8.625, 10.498], ["Ni", 13.218, 10.98, 10.618], ["Al", 7.253, 12.237, 10.672], ["Al", 9.556, 3.498, 10.674], ["Al", 11.054, 1.072, 10.824], ["Ni", 11.793, 13.405, 10.833], ["Al", 8.021, 5.891, 10.957], ["Ni", 4.93, 2.247, 11.045], ["Al", 6.437, 8.385, 11.207], ["Ni", 3.436, 4.612, 11.244], ["Ni", 12.482, 7.122, 11.308], ["Al", 4.904, 10.759, 11.404], ["Ni", 10.907, 9.479, 11.452], ["Al", 14.123, 13.14, 11.595], ["Ni", 9.474, 11.843, 11.707], ["Al", 7.277, 1.979, 11.729], ["Ni", 2.59, 0.686, 11.856], ["Al", 5.755, 4.398, 11.939], ["Ni", 11.73, 3.161, 12.055], ["Ni", 10.252, 5.591, 12.079], ["Ni", 8.745, 7.975, 12.087], ["Al", 4.147, 6.803, 12.153], ["Ni", 7.214, 10.403, 12.313], ["Al", 13.273, 9.22, 12.338], ["Al", 11.774, 11.601, 12.503], ["Ni", 5.674, 12.837, 12.528], ["Ni", 9.528, 1.722, 12.602], ["Ni", 8.068, 4.098, 12.666], ["Al", 4.904, 0.414, 12.687], ["Al", 3.358, 2.825, 12.886], ["Ni", 6.501, 6.53, 12.9], ["Al", 12.554, 5.293, 13.047], ["Ni", 4.932, 8.949, 13.106], ["Al", 10.988, 7.691, 13.154], ["Ni", 14.114, 11.346, 13.291], ["Al", 9.462, 10.053, 13.326], ["Ni", 7.244, 0.188, 13.44], ["Al", 7.944, 12.474, 13.495], ["Ni", 5.712, 2.577, 13.616], ["Al", 1.051, 1.339, 13.657], ["Al", 10.229, 3.795, 13.81], ["Ni", 4.176, 4.969, 13.826], ["Al", 8.735, 6.19, 13.886], ["Ni", 13.322, 7.414, 14.011], ["Al", 7.22, 8.593, 14.021], ["Al", 5.682, 11.016, 14.204], ["Ni", 11.77, 9.819, 14.213], ["Al", 14.865, 13.467, 14.359], ["Ni", 10.247, 12.187, 14.384], ["Al", 8.004, 2.306, 14.49], ["Ni", 3.349, 1.0, 14.532], ["Al", 6.498, 4.692, 14.629], ["Ni", 1.801, 3.454, 14.708], ["Al", 4.939, 7.103, 14.809], ["Ni", 10.983, 5.893, 14.889], ["Al", 14.113, 9.534, 15.0], ["Ni", 9.471, 8.272, 15.05], ["Al", 12.59, 11.962, 15.162], ["Ni", 7.943, 10.659, 15.182], ["Al", 5.699, 0.772, 15.32], ["Ni", 6.411, 13.104, 15.323], ["Al", 4.153, 3.16, 15.509], ["Ni", 10.246, 1.971, 15.511], ["Ni", 8.726, 4.389, 15.67], ["Al", 2.613, 5.585, 15.69]], "upper_crystal": {"fills_the_heights_above_A": 15.731, "vectors_A": [[-10.7152, 0.0, 0.0], [5.3576, -13.584, 0.0], [-1.5307, 2.4149, 0.1614]], "atoms_A": [["Ni", 4.909, 5.283, 16.578], ["Al", 2.613, 5.585, 15.69]]}}, "notes_on_the_results": {"doubts": ["Atoms in the middle between the two boundaries lie up to 0.2 Å from the crystal's sites, so the junction is strained where it meets the perfect crystals, and a longer cell may give other values.", "In r²SCAN and PBEsol: a crystal's potential in the slab strays from its bulk's by over 0.15 eV somewhere, so the slab may be too short."]}, "run_times": ["r²SCAN relaxation of the bulk, in our DFT code (2 atoms): 6 s on 16 vCPUs (AMD EPYC).", "search for the boundary's low forms, on the learned potentials NEP89, PET-MAD-XS and PET-MAD, 5 runs: 9,137 to 9,281 s each on 32 vCPUs (AMD EPYC, Intel Xeon).", "anneals by molecular dynamics, and relaxations with a learned potential, and not DFT, 3 runs (368 to 394 atoms): 493 to 648 s each on one shared H100.", "r²SCAN relaxation of a form of the boundary, in our DFT code, 10 runs (368 to 382 atoms): 292 to 903 s each on 16 vCPUs (AMD EPYC, AMD EPYC 9755, Intel Xeon, Intel Xeon 6975P-C).", "r²SCAN single points of the grains' perfect crystals, in our DFT code, 2 runs (2 atoms): 13 to 48 s each on 16 vCPUs (AMD EPYC, Intel Xeon 6975P-C).", "r²SCAN relaxation of a form of the boundary, in our DFT code, 7 runs (392 to 396 atoms): 18 to 26 s each on one H100.", "r²SCAN single point of the bicrystal, in our DFT code (382 atoms): 88 s on one H100.", "PBEsol relaxation of the bulk, in our DFT code (2 atoms): 6 s on 16 vCPUs (AMD EPYC).", "PBEsol single point of the bicrystal, in our DFT code (382 atoms): 612 s on 32 vCPUs (AMD EPYC).", "PBEsol single points of the grains' perfect crystals, in our DFT code (2 atoms): 32 s on 16 vCPUs (AMD EPYC).", "RPBE relaxation of the bulk, in our DFT code (2 atoms): 6 s on 16 vCPUs (AMD EPYC).", "RPBE single point of the bicrystal, in our DFT code, in which at least one calculation stopped for want of memory: 1,371 s on 32 vCPUs (AMD EPYC 9755).", "RPBE single point of the bicrystal, in our DFT code (382 atoms): 41 s on one H100.", "RPBE single points of the grains' perfect crystals, in our DFT code (2 atoms): 43 s on 16 vCPUs (Intel Xeon 6975P-C).", "r²SCAN transmission in our DFT code, 2 runs (565 atoms): 786 to 834 s each on one H100.", "PBEsol transmission in our DFT code (565 atoms): 446 s on one H100.", "LAK transmission in our DFT code (565 atoms): 1,059 s on one H100.", "r²SCAN single point of the bicrystal, in our DFT code (382 atoms): 4,651 s on 32 vCPUs (AMD EPYC 9755)."]}